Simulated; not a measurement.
{"formula": "Cs2LiP", "space_group": "Cmcm", "property": "effective masses", "method": {"name": "r²SCAN+rVV10 without spin–orbit coupling or phonons, as the bare bands' conductivity masses, averaged over each edge's carriers at 300 K", "program": "The DFT code and BoltzTraP2 26.3.1", "known_error": "In our tests against HSE06 with spin–orbit coupling, r²SCAN's mean masses were 8% off for the electrons of 12 semiconductors and 13% off for the holes of nine, which were mostly too light."}, "notes": ["A carrier's mass is the harmonic mean over directions.", "The distance to the next band is the least at one k-point, among the states within 0.1 eV of the edge.", "The remaining notes are on the crystal's structure and ground state.", "The gap in r²SCAN+rVV10 is typically 20 to 30% too narrow, by our tests."], "structure": {"cell": {"a": 11.03, "b": 7.836, "c": 6.354}, "sites": [["Cs", "8g", 0.1671, 0.3578, 0.25], ["Li", "4a", 0, 0, 0], ["P", "4c", 0, 0.7726, 0.25]], "relaxed_in": "r²SCAN+rVV10", "starting_structure": "a calculated one from the Alexandria database"}, "values": {"electron_mass_mₑ": 0.27, "electron_masses_by_direction_mₑ": {"along c": 0.26, "along b": 0.27, "along a": 0.28}, "electron_density_of_states_mass_mₑ": 0.26, "effective_density_of_conduction_states_at_300_K_per_cm3": 3.4e+18, "conduction_bottom_at": "Γ", "distance_to_the_next_conduction_band_eV": 0.16, "hole_mass_mₑ": 2.7, "hole_masses_by_direction_mₑ": {"along a": 1.6, "along c": 3.0, "along b": 5.4}, "hole_density_of_states_mass_mₑ": 3.5, "effective_density_of_valence_states_at_300_K_per_cm3": 1.7e+20, "valence_top_at": "Γ", "distance_to_the_next_valence_band_eV": 0.04}, "ground_state": {"method": "r²SCAN+rVV10", "program": "dft", "energy_above_hull_meV_per_atom": 0, "magnetic_order": "none"}, "run_times": {"this_property": ["r²SCAN+rVV10 single point with band energies (8 atoms, 36 k-points, bands at 42 k-points): 11 s on 4 vCPUs (Intel Xeon).", "r²SCAN+rVV10 single point with band energies, 5 runs (8 atoms, 36 k-points): from 7 s (bands at 320 k-points) to 17 s (bands at 238 k-points) on 16 vCPUs, summing to 55 s.", "BoltzTraP2, band interpolation and Boltzmann transport (8 atoms, 7 bands, 597 irreducible k-points): 14 s on 4 vCPUs (Intel Xeon).", "Together these used 16 vCPU-minutes."]}}